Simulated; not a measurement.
{"formula": "RuSi4P4", "space_group": "P1", "property": "Seebeck coefficient against doping and temperature", "of": {"carriers": "holes"}, "method": {"name": "Boltzmann equation at a constant relaxation time, on HSE06's bands with spin–orbit coupling, as our own script fitted them to its levels and r²SCAN's", "program": "The DFT code and BoltzTraP2 26.3.1"}, "notes": ["BoltzTraP2 interpolated the bands from 670 k-points that symmetry leaves distinct, and misses further points near the edges by about 5 meV.", "Each mass is that of one parabolic band with as many holes and the same conductivity or Seebeck coefficient.", "The values without an axis are for grains of all orientations side by side. In so low a symmetry the axes are the conductivity's principal ones, which are found anew at each doping and temperature.", "While one sign of carrier conducts, the coefficient depends on how the relaxation time changes with energy, and not on its length. The second set of values has scattering in proportion to the density of states, which in doped crystals missed measurements by more, nearly always falling short, and sometimes had the wrong sign.", "Doping only moves the Fermi level in the static crystal's bands, which is crude at 10²¹ per cm³. Phonon drag and polarons are left out, and whether the crystal can be so doped or so heated isn't calculated.", "The remaining notes are on the crystal's structure and ground state.", "The gap in r²SCAN is typically 20 to 30% too narrow, by our tests."], "caution": "Some of these results are doubtful; see the notes after them.", "structure": {"cell": {"a": 4.952, "b": 5.652, "c": 6.181, "alpha": 85.5, "beta": 68.24, "gamma": 70.65}, "sites": [["Ru", "1a", 0, 0, 0], ["Si", "1a", 0.2375, 0.3455, 0.4333], ["Si", "1a", 0.3599, 0.5967, 0.8812], ["Si", "1a", 0.6713, 0.777, 0.2267], ["Si", "1a", 0.845, 0.974, 0.6902], ["P", "1a", 0.1609, 0.0181, 0.3199], ["P", "1a", 0.3425, 0.2297, 0.7592], ["P", "1a", 0.6209, 0.4132, 0.1237], ["P", "1a", 0.7677, 0.6447, 0.5643]], "relaxed_in": "r²SCAN", "starting_structure": "a calculated one from the Materials Project"}, "values": {"net_doping_per_cm3": [1e+18, 1e+19, 1e+20, 1e+21], "seebeck_coefficient_microvolt_per_K": {"300 K": [606, 410, 225, 75], "600 K": [705, 507, 311, 132], "900 K": [757, 559, 362, 174]}, "seebeck_coefficient_with_scattering_by_density_of_states_microvolt_per_K": {"300 K": [487, 294, 139, 39], "600 K": [622, 425, 235, 76], "900 K": [686, 488, 293, 113]}, "seebeck_coefficient_by_axis_microvolt_per_K": {"best conducting": {"300 K": [602, 406, 223, 74], "600 K": [701, 503, 308, 128], "900 K": [752, 554, 356, 168]}, "second": {"300 K": [615, 419, 233, 76], "600 K": [711, 513, 317, 134], "900 K": [762, 563, 366, 177]}, "third": {"300 K": [606, 409, 221, 74], "600 K": [706, 508, 312, 138], "900 K": [764, 565, 368, 184]}}, "conductivity_over_relaxation_time_1e18_per_ohm_m_s": {"300 K": [0.033, 0.33, 3.2, 26], "600 K": [0.027, 0.27, 2.6, 23], "900 K": [0.022, 0.22, 2.2, 19]}, "conductivity_over_relaxation_time_by_axis_1e18_per_ohm_m_s": {"best conducting": {"300 K": [0.053, 0.53, 5.1, 42], "600 K": [0.042, 0.42, 4.1, 35], "900 K": [0.034, 0.34, 3.3, 29]}, "second": {"300 K": [0.023, 0.23, 2.3, 20], "600 K": [0.02, 0.2, 2.0, 18], "900 K": [0.017, 0.17, 1.7, 15]}, "third": {"300 K": [0.023, 0.23, 2.2, 17], "600 K": [0.018, 0.18, 1.8, 15], "900 K": [0.015, 0.15, 1.5, 13]}}, "fermi_level_below_the_valence_band_top_eV": {"300 K": [-0.1, -0.04, 0.02, 0.14], "600 K": [-0.28, -0.16, -0.04, 0.11], "900 K": [-0.49, -0.31, -0.13, 0.07]}, "conductivity_mass_in_electron_masses": {"300 K": [0.85, 0.85, 0.89, 1.1], "600 K": [1.0, 1.0, 1.1, 1.2], "900 K": [1.3, 1.3, 1.3, 1.5]}, "seebeck_mass_in_electron_masses": {"300 K": [2.4, 2.4, 2.6, 2.6], "600 K": [2.6, 2.6, 2.6, 2.5], "900 K": [2.6, 2.6, 2.6, 2.5]}, "highest_power_factor_over_relaxation_time_1e10_W_per_m_K2_s": {"300 K": 20, "600 K": 41, "900 K": 58}, "doping_at_that_power_factor_per_cm3": {"300 K": 3e+20, "600 K": 6e+20, "900 K": 1e+21}, "seebeck_coefficient_at_that_power_factor_microvolt_per_K": {"300 K": 139, "600 K": 165, "900 K": 174}, "gap_of_these_bands_eV": 2.19}, "ground_state": {"method": "r²SCAN", "program": "dft", "energy_above_hull_meV_per_atom": 0, "magnetic_order": "none"}, "notes_on_the_results": {"notes": ["The bands are r²SCAN's, corrected by a fit to HSE06's own levels at 87 k-points. Near the edges the fit misses a point that is left out of it by about 9 meV, on average.", "The bands have a gap of 2.19 eV, against a gap of 1.64 eV in r²SCAN with spin–orbit coupling.", "Within 0.3 eV of their top, the valence bands have maxima at a point near k = (0.37, 0.6, 0.38) (2 valleys, with one spin), at Γ (one valley, 0.02 eV lower), at a point near k = (0.37, 0.6, 0.38) (2 valleys, with one spin, 0.02 eV lower), at the zone-boundary point k = (0.5, 0, 0.5) (one valley, 0.04 eV lower) and further off at other points. Here k is in the reciprocal axes of the conventional cell. Valleys with a barrier of under 15 meV between them count as one. Where the coupling parts the spins, a valley that is named for a point may lie beside it.", "The highest power factor is sought among the dopings of 10¹⁷ to 10²¹ per cm³ that give the coefficient the carriers' own sign, and leave the Fermi level within 0.5 eV of the gap. At 900 K it is still rising at one of those limits."], "on_the_method": {"known_error": "In our only tests with gaps over 1 eV in r²SCAN, on three oxides and TiCoSb, whose gaps reach 2.2 eV, it fell short of all 14 measured coefficients, typically by a third."}}, "run_times": {"this_property": ["r²SCAN+SOC single point with band energies, 8 runs (9 atoms, 75 k-points): from 10 s (bands at 19 k-points) to 30 s (bands at 141 k-points) on 16 vCPUs (AMD EPYC), summing to 3.1 min.", "Gaussian-process model of a hybrid's correction to the bands, 4 runs: 7 to 11 s each on 4 vCPUs (Intel Xeon), summing to 33 s.", "HSE06+SOC single point with band energies, 3 runs (9 atoms, 36 k-points, light settings): from 93 s (bands at 20 k-points) to 2.2 min (bands at 28 k-points) on 16 vCPUs (AMD EPYC), summing to 5.5 min.", "BoltzTraP2, band interpolation and Boltzmann transport (9 atoms, 18 bands, 670 irreducible k-points): 18 s on 4 vCPUs (Intel Xeon).", "BoltzTraP2, band interpolation and search for valleys (9 atoms, 18 bands, 670 irreducible k-points): 10 s on 4 vCPUs (Intel Xeon).", "Together these used 2.4 vCPU-hours."]}}